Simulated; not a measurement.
{"material": "amorphous SiO₂/largely crystalline HfO₂ with an oxide layer of 50% Ce and 50% Po", "family": "dipole layers between amorphous silica and largely crystalline hafnia", "design": {"dopant": "Ce", "codopant": "Po", "share": 50}, "added_cations_1e14_per_cm2": {"Ce": 3.63, "Po": 3.63}, "method": "Learned potentials made this structure. NEP89 quenched the two films, and PET-MAD relaxed them, and then, with every mass set to 25 u, melted the middle of the stack at 5000 K, held it at 3200 K for 4.5 ps, cooled it to 1400 K in 9 ps and then to 100 K, and relaxed it. r²SCAN at 500 eV (PAW, Γ point, dipole correction) then relaxed it for up to 12 steps, towards 0.12 eV/Å. Atoms tagged 0 stayed where the potentials put them, and those tagged 2 moved as one body. The undoped stacks' and crystalline oxides' values were calculated beforehand in the DFT code, with the same PAW files. A threshold shift is the vacuum step of a blank, which is the same stack with a layer of HfO₂, less this stack's.", "check_against_measurements": "This method missed its check: for six elements, differences between mean shifts were 0.32 V off, where 0.25 was allowed and predicting no change gives 0.44. That supports a large change's direction, and not its size. The other quantities are unchecked. No measured shift was compared for Ce. No measured shift was compared for Po.", "limits": "There is no silicon channel, gate metal or fixed charge, and the layer was put at the interface by hand. The potentials have no explicit long-range electrostatics. PET-MAD's energies favour large dipoles more than r²SCAN's do, so it probably exaggerates differences between layers. The slab's free faces can set its gap. The melt's height is fixed by an assumed volume for each oxide, which the added thickness mostly repeats.", "note": "This is one small glass. Its step scatters from glass to glass by 0.6 to 1.2 V, depending on the layer, so only the mean of many is a prediction. A state's shares are as the DFT code divides it among the atoms, and another division would give other shares.", "zero_of_the_shifts": "The blank only adds HfO₂ to HfO₂, which should shift nothing, yet its vacuum step lies 0.26 ± 0.05 V from that of the stack with no layer, for an unknown cause. So the zero of these shifts is unsure by about that much, and those from the blank were mostly more negative than the measured ones.", "threshold_shift_of_all_cells_V": {"mean": -0.741, "standard_error": 0.06, "cells": 122, "mean_from_the_stack_with_no_layer": -0.474}, "r2SCAN": {"vacuum_step_hafnia_less_silica_eV": -1.783, "slab_gap_eV": 1.357, "highest_filled_state_shares": {"O": 0.85, "Si": 0.01, "Hf": 0.01, "Ce": 0.04, "Po": 0.09}, "lowest_empty_state_shares": {"O": 0.04, "Si": 0.0, "Hf": 0.0, "Ce": 0.96, "Po": 0.0}, "threshold_shift_V": -0.162, "largest_force_left_eV_per_angstrom": 0.149, "dopants": {"Ce": {"effective_coordination_number": 4.93, "oxygen_bond_angstrom": 2.226, "share_of_its_oxygens_on_Si": 0.47, "share_of_its_oxygens_on_Hf": 0.63}, "Po": {"effective_coordination_number": 4.66, "oxygen_bond_angstrom": 2.16, "share_of_its_oxygens_on_Si": 0.5, "share_of_its_oxygens_on_Hf": 0.39}}, "Si_O_Si_bridges": 38, "oxygens_on_one_Si": 20, "O_O_bonds": 0}, "structure_from_the_learned_potentials": {"cell_angstrom": [10.5, 10.5, 30.0], "elements": "O O O O O Si Si O Si Si Si Si O O O O O O Si O O O Si O Si Si O Si Si O O O O O O Si O O O O Si O O O O Si Si Si O O O Si Si Si O O O O O O O Si O O O Si O O Si Si O O Hf Hf O Hf Hf O Hf O O O O O Hf O O O O Hf O O Hf Hf Hf Hf Hf O Hf O O Hf Hf O O O O O O O O Hf O O Hf O Hf O O O O O Hf O O Hf O O O O O Hf O O O O Hf O Hf O O O Hf O O O O Ce O O Ce Po O Po O O O Po O O O O O O Po Ce Ce O", "tags": "111000101010110100111100010011000101110011101011010100111101110001110000212121122211121111122121111122212111222222222221211111122122211121121222111111111111111111111111", "positions_angstrom": [[7.434, 4.442, 11.402], [10.258, 8.188, 8.56], [10.017, 9.208, 13.911], [3.056, 2.138, 5.424], [9.836, 2.84, 7.717], [6.588, 8.017, 8.674], [0.978, 9.74, 13.434], [6.633, 6.939, 7.469], [2.954, 8.219, 9.521], [5.746, 5.693, 6.981], [8.313, 4.518, 12.781], [9.728, 3.36, 6.162], [1.866, 5.594, 12.532], [5.891, 6.682, 15.115], [7.892, 8.933, 8.519], [3.859, 1.191, 19.013], [4.562, 0.267, 6.591], [6.863, 2.815, 7.657], [5.194, 6.937, 11.037], [5.61, 10.461, 17.272], [9.488, 9.882, 10.517], [6.471, 7.342, 10.122], [1.737, 2.535, 6.258], [1.404, 1.349, 7.334], [3.181, 6.99, 6.837], [0.274, 6.994, 9.578], [0.522, 5.616, 8.666], [4.098, 9.515, 7.458], [0.56, 5.061, 16.217], [9.672, 1.214, 14.544], [2.936, 9.624, 8.61], [5.341, 8.984, 8.347], [10.031, 4.957, 6.288], [7.427, 0.548, 13.728], [1.696, 6.51, 6.436], [5.874, 4.043, 11.23], [7.384, 8.501, 13.813], [9.898, 4.672, 12.705], [3.284, 7.019, 8.472], [5.412, 4.876, 8.343], [8.567, 1.695, 13.464], [0.41, 1.562, 9.89], [7.995, 3.189, 13.669], [1.871, 3.975, 7.026], [1.762, 8.376, 13.079], [6.883, 3.196, 6.062], [4.362, 1.996, 12.467], [6.555, 1.31, 17.116], [3.531, 8.483, 6.335], [4.471, 1.199, 13.889], [0.426, 2.668, 5.302], [6.664, 7.063, 13.748], [5.512, 3.273, 8.457], [0.095, 1.511, 8.289], [9.904, 6.718, 10.876], [9.168, 1.597, 11.945], [1.587, 7.772, 10.187], [4.937, 5.36, 10.996], [6.562, 4.777, 5.932], [4.066, 8.065, 10.715], [10.048, 10.016, 16.635], [9.321, 9.45, 8.954], [9.449, 0.382, 8.192], [4.343, 6.039, 6.257], [8.344, 2.953, 5.454], [10.246, 0.701, 11.118], [5.631, 2.991, 10.016], [7.744, 5.874, 13.519], [0.892, 5.282, 7.128], [4.426, 1.811, 6.215], [4.299, 2.592, 7.638], [5.72, 2.302, 5.367], [7.391, 1.659, 24.268], [0.472, 2.406, 20.574], [2.138, 0.515, 24.688], [0.401, 7.895, 20.587], [3.891, 1.666, 24.268], [5.616, 9.212, 21.067], [8.536, 9.775, 15.137], [2.136, 5.769, 24.695], [0.388, 2.919, 22.689], [9.138, 8.209, 24.637], [7.284, 9.376, 19.13], [1.717, 0.157, 14.602], [3.86, 2.589, 20.528], [5.643, 0.515, 24.691], [4.684, 9.226, 14.564], [5.572, 7.305, 12.57], [0.506, 6.561, 19.018], [7.214, 2.529, 20.568], [5.767, 6.74, 20.74], [0.386, 5.444, 22.881], [3.886, 6.919, 24.265], [2.184, 10.438, 19.256], [9.139, 9.576, 23.159], [5.642, 5.264, 19.352], [7.447, 7.96, 20.563], [7.646, 4.199, 19.573], [9.272, 5.445, 19.091], [3.863, 6.359, 19.145], [9.136, 5.767, 24.698], [0.388, 1.662, 24.268], [5.64, 9.58, 23.162], [0.898, 0.22, 12.131], [5.638, 5.771, 24.695], [2.166, 1.368, 20.826], [2.118, 6.703, 20.914], [2.24, 3.948, 20.979], [7.391, 0.194, 22.87], [5.638, 2.957, 24.642], [9.139, 2.954, 24.651], [2.138, 9.583, 23.159], [2.135, 8.21, 24.631], [0.388, 8.17, 22.678], [7.389, 6.916, 24.267], [0.388, 0.197, 22.873], [9.138, 4.326, 23.176], [7.398, 2.917, 22.689], [5.635, 8.211, 24.637], [3.873, 9.136, 19.113], [3.889, 8.171, 22.679], [0.122, 4.086, 19.644], [2.114, 5.3, 19.359], [2.193, 10.347, 17.18], [5.409, 3.241, 12.538], [5.458, 10.428, 19.397], [1.873, 4.967, 17.268], [7.393, 8.166, 22.681], [3.887, 5.443, 22.882], [5.57, 1.38, 20.894], [3.892, 0.197, 22.875], [5.638, 4.331, 23.173], [2.14, 2.956, 24.643], [0.447, 9.231, 19.096], [9.057, 1.741, 20.641], [2.923, 2.57, 12.067], [0.387, 6.918, 24.265], [5.72, 5.214, 17.311], [3.874, 7.792, 20.611], [9.137, 0.51, 24.689], [9.142, 9.242, 21.011], [7.39, 5.443, 22.881], [2.136, 4.33, 23.172], [3.89, 2.919, 22.686], [3.947, 3.889, 18.925], [7.96, 0.802, 16.565], [0.559, 3.648, 15.402], [9.172, 10.403, 18.679], [2.872, 2.155, 16.186], [0.521, 1.311, 18.809], [5.588, 9.866, 12.903], [0.733, 1.22, 16.174], [2.145, 9.226, 21.023], [1.656, 3.721, 13.343], [0.628, 6.25, 15.14], [6.892, 1.584, 18.722], [3.277, 4.26, 14.48], [0.257, 6.798, 12.992], [4.916, 0.788, 11.504], [5.552, 3.955, 21.006], [9.097, 6.684, 20.74], [9.667, 5.162, 17.126], [5.635, 2.373, 16.367], [7.443, 6.61, 18.688], [7.406, 6.342, 16.52], [3.888, 0.25, 15.839], [3.975, 3.951, 16.414], [7.991, 8.3, 16.455]]}, "structure_after_r2SCAN": {"cell_angstrom": [10.5, 10.5, 30.0], "elements": "O O O O O Si Si O Si Si Si Si O O O O O O Si O O O Si O Si Si O Si Si O O O O O O Si O O O O Si O O O O Si Si Si O O O Si Si Si O O O O O O O Si O O O Si O O Si Si O O Hf Hf O Hf Hf O Hf O O O O O Hf O O O O Hf O O Hf Hf Hf Hf Hf O Hf O O Hf Hf O O O O O O O O Hf O O Hf O Hf O O O O O Hf O O Hf O O O O O Hf O O O O Hf O Hf O O O Hf O O O O Ce O O Ce Po O Po O O O Po O O O O O O Po Ce Ce O", "tags": "111000101010110100111100010011000101110011101011010100111101110001110000212121122211121111122121111122212111222222222221211111122122211121121222111111111111111111111111", "positions_angstrom": [[7.226, 4.4, 11.524], [10.255, 8.192, 8.565], [9.855, 9.097, 13.903], [3.056, 2.138, 5.424], [9.836, 2.84, 7.717], [6.588, 8.017, 8.674], [0.827, 9.662, 13.471], [6.633, 6.939, 7.469], [2.963, 8.222, 9.52], [5.746, 5.693, 6.981], [8.142, 4.458, 12.87], [9.728, 3.36, 6.162], [1.738, 5.553, 12.484], [5.704, 6.596, 15.23], [7.892, 8.933, 8.519], [3.647, 0.81, 19.149], [4.562, 0.267, 6.591], [6.863, 2.815, 7.657], [5.162, 6.91, 11.042], [5.388, 10.105, 17.394], [9.457, 9.877, 10.521], [6.44, 7.326, 10.124], [1.737, 2.535, 6.258], [1.404, 1.349, 7.334], [3.181, 6.99, 6.837], [0.298, 7.002, 9.555], [0.522, 5.616, 8.666], [4.098, 9.515, 7.458], [0.315, 4.696, 16.402], [9.479, 1.056, 14.639], [2.936, 9.624, 8.61], [5.341, 8.984, 8.347], [10.031, 4.957, 6.288], [7.287, 0.462, 13.68], [1.696, 6.51, 6.436], [5.682, 3.994, 11.263], [7.198, 8.416, 13.938], [9.704, 4.654, 12.656], [3.284, 7.019, 8.472], [5.412, 4.876, 8.343], [8.452, 1.598, 13.508], [0.371, 1.55, 9.911], [7.898, 3.104, 13.744], [1.871, 3.975, 7.026], [1.601, 8.303, 13.057], [6.883, 3.196, 6.062], [4.041, 1.989, 12.619], [6.305, 0.971, 17.269], [3.531, 8.483, 6.335], [4.296, 1.181, 14.019], [0.426, 2.668, 5.302], [6.48, 6.982, 13.87], [5.512, 3.273, 8.457], [0.095, 1.511, 8.289], [9.92, 6.751, 10.875], [9.109, 1.568, 12.001], [1.597, 7.765, 10.185], [4.817, 5.349, 10.955], [6.562, 4.777, 5.932], [4.062, 8.073, 10.726], [9.827, 9.761, 16.685], [9.315, 9.458, 8.955], [9.449, 0.382, 8.192], [4.343, 6.039, 6.257], [8.344, 2.953, 5.454], [10.196, 0.7, 11.146], [5.566, 2.96, 10.019], [7.589, 5.793, 13.676], [0.892, 5.282, 7.128], [4.426, 1.811, 6.215], [4.299, 2.592, 7.638], [5.72, 2.302, 5.367], [7.149, 1.181, 24.423], [0.235, 2.013, 20.684], [1.896, 0.038, 24.843], [0.168, 7.517, 20.742], [3.649, 1.188, 24.423], [5.376, 8.786, 21.206], [8.371, 9.635, 15.159], [1.893, 5.291, 24.851], [0.146, 2.441, 22.844], [8.896, 7.731, 24.792], [7.066, 9.004, 19.289], [1.543, 0.022, 14.68], [3.631, 2.165, 20.672], [5.401, 0.038, 24.846], [4.506, 9.148, 14.549], [5.504, 7.221, 12.593], [0.272, 6.184, 19.203], [6.984, 2.137, 20.708], [5.547, 6.322, 20.878], [0.144, 4.967, 23.036], [3.644, 6.441, 24.421], [1.95, 10.048, 19.345], [8.897, 9.099, 23.314], [5.424, 4.878, 19.502], [7.227, 7.566, 20.713], [7.401, 3.829, 19.699], [9.03, 5.081, 19.239], [3.624, 5.974, 19.284], [8.894, 5.289, 24.854], [0.146, 1.184, 24.424], [5.398, 9.102, 23.318], [0.8, 0.176, 12.191], [5.396, 5.294, 24.85], [1.918, 0.944, 20.935], [1.889, 6.279, 21.089], [1.984, 3.51, 21.117], [7.149, -0.284, 23.026], [5.396, 2.48, 24.798], [8.897, 2.476, 24.806], [1.896, 9.105, 23.314], [1.893, 7.732, 24.786], [0.145, 7.693, 22.834], [7.147, 6.438, 24.423], [0.145, -0.28, 23.028], [8.896, 3.848, 23.331], [7.156, 2.439, 22.845], [5.392, 7.734, 24.792], [3.64, 8.749, 19.256], [3.647, 7.693, 22.834], [-0.11, 3.687, 19.708], [1.868, 4.92, 19.552], [2.029, 10.079, 17.281], [5.118, 3.22, 12.544], [5.234, 10.02, 19.531], [1.623, 4.655, 17.435], [7.151, 7.688, 22.836], [3.645, 4.966, 23.038], [5.357, 0.961, 21.029], [3.65, -0.281, 23.03], [5.396, 3.854, 23.328], [1.898, 2.479, 24.798], [0.218, 8.838, 19.202], [8.827, 1.405, 20.817], [2.582, 2.597, 12.37], [0.144, 6.44, 24.42], [5.539, 4.947, 17.438], [3.639, 7.393, 20.753], [8.895, 0.033, 24.844], [8.92, 8.794, 21.171], [7.148, 4.965, 23.037], [1.893, 3.852, 23.327], [3.648, 2.441, 22.841], [3.74, 3.514, 19.074], [7.692, 0.558, 16.6], [0.17, 3.202, 15.778], [8.951, 9.96, 18.623], [2.565, 1.98, 16.325], [0.277, 0.942, 18.904], [5.387, 9.875, 12.913], [0.563, 1.084, 16.294], [1.905, 8.8, 21.154], [1.462, 3.864, 13.623], [0.554, 5.602, 15.074], [6.696, 1.2, 18.858], [3.117, 4.242, 14.728], [0.132, 6.733, 12.879], [4.495, 0.78, 11.599], [5.317, 3.535, 21.148], [8.859, 6.243, 20.904], [9.421, 5.041, 17.224], [5.339, 2.037, 16.576], [7.264, 6.309, 18.825], [7.206, 6.195, 16.647], [3.672, 0.055, 15.943], [3.781, 3.731, 16.644], [7.854, 8.118, 16.588]]}, "run_times": ["melt and quench of 2 cells with the learned potential PET-MAD, 64 runs (168 atoms): 2,161 to 6,933 s each on 4 vCPUs (AMD EPYC, Intel Xeon).", "r²SCAN relaxation, 127 runs (168 atoms): 713 to 6,654 s each on 16 vCPUs (AMD EPYC, Intel Xeon).", "HSE06 single point, 4 runs (168 atoms): 959 to 1,657 s each on 16 vCPUs (AMD EPYC, Intel Xeon).", "r²SCAN relaxation, with no result as it passed its time limit: 21,604 s on 16 vCPUs (Intel Xeon)."]}